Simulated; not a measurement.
{"formula": "VSi2", "space_group": "P6_422", "property": "sound speeds, the Debye temperature, and rough estimates of the thermal conductivity", "method": {"name": "Christoffel's equation for sound, starting from the crystal as relaxed in OFR2", "program": "VASP 6.6.1", "run_in": "OFR2", "by_quantity": ["Debye temperature, longitudinal speed of sound, transverse speed of sound: OFR2, from the elastic constants"], "in_general": "The elastic constants, from strained cells in the ground state's own method, give the speeds and the Debye temperature. Cahill's model gives the conductivity of a glass, and Slack's formula a rough one for the crystal, with no scattering calculated and the anharmonicity guessed from Poisson's ratio. In our test on 51 measured crystals, with r²SCAN's elastic constants, Slack's was typically off by a factor of 2.6, either way. The ground state's own program gives the stresses. Our own scripts fit the elastic constants to them, and apply the published formulas."}, "values": {"longitudinal_sound_speed_of_a_polycrystal_in_km/s": 9.11, "shear_sound_speed_of_a_polycrystal_in_km/s": 5.74, "Debye_mean_of_the_sound_speeds_in_km/s": 6.31, "highest_sound_speed_in_any_direction_in_km/s": 9.85, "lowest_sound_speed_in_any_direction_in_km/s": 5.43, "acoustic_impedance_of_a_polycrystal_in_MRayl": 43.3, "Debye_temperature_from_the_elastic_constants_in_K": 811, "least_lattice_thermal_conductivity_at_300_K_by_Cahill's_model_in_W/(m_K)": 1.49, "lattice_thermal_conductivity_at_300_K_by_Slack's_formula_in_W/(m_K)": null}, "structure": {"cell": {"a": 4.526, "c": 6.325}, "sites": [["V", "3c", 0.5, 0, 0], ["Si", "6i", 0.1629, 0.3258, 0]], "relaxed_in": "OFR2", "starting_structure": "a measured one from the Crystallography Open Database"}, "notes_on_the_results": {"notes": ["Sound, from the elastic constants by VASP's OFR2: in a polycrystal 9.11 km/s lengthwise and 5.74 in shear, from a bulk modulus of 186 GPa, a shear modulus of 157 GPa and a density of 4.75 g/cm³. Its acoustic impedance is 43.3 MRayl.", "The three waves' speeds in km/s are 9.06, 5.90 and 5.43 along a; 9.85, 5.43 and 5.43 along c. Over all directions they range from 5.43 to 9.85.", "Debye temperature: 811 K, from a mean speed of 6.31 km/s, which is over the single crystal's directions and weights the slowest waves most.", "Cahill's model gives 1.49 W/(m K) at 300 K for the conductivity that its lattice would have as a glass, which is roughly the least that it could have.", "In OFR2 it is a metal, whose electrons carry and scatter heat, so Slack's estimate is left out."]}, "run_times": {"this_calculation": ["The learned potential PET-OMat, finite-difference Hessian to precondition DFT's relaxation, 4 runs (9 atoms): 9 to 10 s each on 4 vCPUs (AMD EPYC), summing to 39 s.", "VASP, OFR2 relaxation in a fixed cell for the elastic constants, 2 runs (9 atoms, 1,521 k-points, 2 steps): 2.3 to 2.6 min each on 16 vCPUs (AMD EPYC).", "VASP, OFR2 relaxation in a fixed cell for the elastic constants, 2 runs (9 atoms, 1,521 k-points, 3 steps): 5.1 to 7.2 min each on 32 vCPUs.", "Together these used 7.9 vCPU-hours."]}}